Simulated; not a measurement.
{"formula": "LaZr9O20", "space_group": "P1", "property": "refractive index and optical absorption", "method": {"name": "r²SCAN by independent particles, moved to HSE06's gap, without excitons, local fields, phonons or spin–orbit coupling", "program": "dft", "known_error": "We have no test on magnets, and in our tests on 54 other crystals with direct gaps over 1.2 eV, it missed the refractive index measured below the gap by 3% on average."}, "notes": ["The onsets share the error of HSE06's gap. We have no test on such magnets, and in our tests on 44 magnetic insulators of 3d metals HSE06 missed the measured gap by 0.7 eV on average.", "Coordinates of k are in the reciprocal axes of the conventional cell.", "The remaining notes are on the crystal's structure and ground state.", "Where the moments lie on non-metals, the gap in r²SCAN can be far narrower than a hybrid functional's.", "r²SCAN can choose the wrong magnetic order, or give one to a crystal that really has none."], "caution": "Some of these results are doubtful; see the notes after them.", "values": {"refractive_index_at_long_wavelengths": 2.18, "electronic_permittivity": 4.74, "refractive_index_at_589_nm": 2.28, "refractive_index_at_589_nm_by_polarisation": {"at 38° from a": 2.16, "at 23° from c": 2.22, "at 43° from b": 2.45}, "birefringence_at_long_wavelengths": 0.17, "birefringence_at_589_nm": 0.288, "abbe_number": null, "onset_of_direct_absorption_at_1_per_μm_eV": 2.37, "onset_above_band_gap_eV": 0.09, "onset_of_direct_absorption_at_10_per_μm_eV": 6.13, "direct_absorption_at_589_nm_per_μm": 0, "efficiency_of_an_ideal_solar_cell_0.5_μm_thick_by_direct_absorption_percent": 13.8}, "structure": {"cell": {"a": 6.37, "b": 7.333, "c": 8.423, "alpha": 75.22, "beta": 77.26, "gamma": 71.1}, "sites": [["La", "1a", -0.0041, -0.0086, -0.0029], ["Zr", "1a", 0.2005, 0.8082, 0.6003], ["Zr", "1a", 0.1944, 0.3029, 0.6003], ["Zr", "1a", 0.384, 0.0958, 0.2178], ["Zr", "1a", 0.4146, 0.6093, 0.2055], ["Zr", "1a", 0.5845, 0.9072, 0.803], ["Zr", "1a", 0.606, 0.4202, 0.7902], ["Zr", "1a", 0.8002, 0.2029, 0.3983], ["Zr", "1a", 0.7903, 0.6954, 0.4145], ["Zr", "1a", 0.9731, 0.4953, 0.0071], ["O", "1a", 0.0182, 0.2006, 0.1678], ["O", "1a", 0.1481, 0.6403, 0.09], ["O", "1a", 0.129, 0.5579, 0.4198], ["O", "1a", 0.1769, 0.128, 0.4403], ["O", "1a", 0.2384, 0.9768, 0.7468], ["O", "1a", 0.3134, 0.5098, 0.6865], ["O", "1a", 0.3391, 0.3474, 0.0029], ["O", "1a", 0.396, 0.9118, 0.0488], ["O", "1a", 0.4045, 0.7861, 0.3685], ["O", "1a", 0.5084, 0.3086, 0.2801], ["O", "1a", 0.5292, 0.1527, 0.5995], ["O", "1a", 0.5945, 0.7196, 0.6408], ["O", "1a", 0.6184, 0.5754, 0.9621], ["O", "1a", 0.6644, 0.1256, 0.8778], ["O", "1a", 0.7189, 0.9528, 0.2424], ["O", "1a", 0.766, 0.5404, 0.2378], ["O", "1a", 0.8101, 0.3799, 0.5539], ["O", "1a", 0.9124, 0.9064, 0.4982], ["O", "1a", 0.9235, 0.7651, 0.8281], ["O", "1a", 0.9777, 0.3369, 0.8248]], "relaxed_in": "r²SCAN", "starting_structure": "a calculated one from the Materials Project"}, "ground_state": {"method": "r²SCAN", "program": "dft", "energy_above_hull_meV_per_atom": 80, "magnetic_order": "ferromagnetic", "kind_of_order_is_decided_in_this_method": false}, "notes_on_the_results": {"notes": ["Every transition is moved up by 1.19 eV, which makes the least direct gap 2.32 eV, as in HSE06. The band gap in HSE06 is 2.28 eV, and without phonons nothing is absorbed between the two. The calculated cell is nearly 5 copies of a smaller one, whose bands it folds together, so the least direct gap here may be an indirect gap of that smaller cell.", "The transition across r²SCAN's least direct gap, at the zone-boundary point k = (0, 0.5, 0.5) in this cell's folded zone, is weak: its Kane energy 2|p|²/m is 0.01 eV, as a mean over polarisations. No transition at that point up to 3.0 eV higher has a mean Kane energy of 1 eV.", "The polarisations' onsets lie close together: their spread, from where one reaches 1 per μm to where all do, is 0.05 eV.", "Up to 9 eV, the mean ε₂, smoothed by 0.1 eV, has a peak of 1.1 at 2.9 eV.", "The mean index rises by 0.2013 from 656 to 486 nm, for an Abbe number of 6.4, which doesn't count, since the crystal absorbs at or near those wavelengths.", "Sunlight (AM1.5G) offers 9.3 mA/cm² above the band gap of 2.28 eV, of which a film 500 nm thick on a mirror, with no reflection at its front, absorbs 7.6. With only the radiative loss of a perfect absorber with that gap, a film's efficiency would be 13.8%. That is as uncertain as the absorption near the edge.", "The shift exceeds the gap that it corrects, so the strength of the absorption near the edge is uncertain. Where that absorption is strong, the index is uncertain too, even at long wavelengths. In a magnet one shift for all transitions is crude, and those within an ion's own shell, which colour many such crystals, are missing. r²SCAN misplaces the f levels of La, so the transitions from or to them are unreliable.", "The remaining notes are on the crystal's structure and ground state.", "The crystal's relaxation moved far from the starting structure.", "Learned potentials relaxed some other structures of this formula and put them higher, and DFT didn't calculate them, so one may still be lower.", "The magnetic order is undecided, since the lowest states are too close to rank with confidence.", "The gap depends on the order: in r²SCAN and on the same k-points, another state, with opposed spins and no net moment, has a gap that is 0.07 eV wider."]}, "run_times": {"this_property": ["HSE06 single point with band energies (30 atoms, 24 k-points, bands at 7 k-points, spin-polarised): 2.4 min on 16 vCPUs (AMD EPYC).", "r²SCAN single point with independent-particle optics (30 atoms, 120 k-points, 258 bands, k·p interpolation between the k-points, spin-polarised): 4.9 min on 16 vCPUs (AMD EPYC).", "r²SCAN single point with independent-particle optics (30 atoms, 120 k-points, 1 k-point for the optics, 95 empty bands, spin-polarised): 2.8 min on 16 vCPUs (AMD EPYC).", "Together these used 2.7 vCPU-hours."]}}